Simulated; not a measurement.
{"material": "amorphous SiO₂/largely crystalline HfO₂ with an oxide layer of 75% Tl and 25% Sc", "family": "dipole layers between amorphous silica and largely crystalline hafnia", "design": {"dopant": "Sc", "codopant": "Tl", "share": 75}, "added_cations_1e14_per_cm2": {"Sc": 1.81, "Tl": 5.44}, "method": "Learned potentials made this structure. NEP89 quenched the two films, and PET-MAD relaxed them, and then, with every mass set to 25 u, melted the middle of the stack at 5000 K, held it at 3200 K for 4.5 ps, cooled it to 1400 K in 9 ps and then to 100 K, and relaxed it. r²SCAN at 500 eV (PAW, Γ point, dipole correction) then relaxed it for up to 12 steps, towards 0.12 eV/Å. Atoms tagged 0 stayed where the potentials put them, and those tagged 2 moved as one body. The undoped stacks' and crystalline oxides' values were calculated beforehand in the DFT code, with the same PAW files. A threshold shift is the vacuum step of a blank, which is the same stack with a layer of HfO₂, less this stack's.", "check_against_measurements": "This method missed its check: for six elements, differences between mean shifts were 0.32 V off, where 0.25 was allowed and predicting no change gives 0.44. That supports a large change's direction, and not its size. The other quantities are unchecked. Measured with Sc alone, in other stacks: −0.05 V for a whole film of its oxide, with fixed charge taken out (Adachi et al., ECS Transactions 11(4), 157, 2007). No measured shift was compared for Tl.", "limits": "There is no silicon channel, gate metal or fixed charge, and the layer was put at the interface by hand. The potentials have no explicit long-range electrostatics. PET-MAD's energies favour large dipoles more than r²SCAN's do, so it probably exaggerates differences between layers. The slab's free faces can set its gap. The melt's height is fixed by an assumed volume for each oxide, which the added thickness mostly repeats.", "note": "This is one small glass. Its step scatters from glass to glass by 0.6 to 1.2 V, depending on the layer, so only the mean of many is a prediction. A state's shares are as the DFT code divides it among the atoms, and another division would give other shares.", "zero_of_the_shifts": "The blank only adds HfO₂ to HfO₂, which should shift nothing, yet its vacuum step lies 0.26 ± 0.05 V from that of the stack with no layer, for an unknown cause. So the zero of these shifts is unsure by about that much, and those from the blank were mostly more negative than the measured ones.", "threshold_shift_of_all_cells_V": {"mean": -1.043, "standard_error": 0.072, "cells": 125, "mean_from_the_stack_with_no_layer": -0.776}, "r2SCAN": {"vacuum_step_hafnia_less_silica_eV": -0.96, "slab_gap_eV": 3.434, "highest_filled_state_shares": {"O": 0.61, "Si": 0.0, "Hf": 0.03, "Tl": 0.35, "Sc": 0.01}, "lowest_empty_state_shares": {"O": 0.35, "Si": 0.01, "Hf": 0.05, "Tl": 0.58, "Sc": 0.01}, "threshold_shift_V": -0.666, "largest_force_left_eV_per_angstrom": 0.297, "dopants": {"Sc": {"effective_coordination_number": 5.43, "oxygen_bond_angstrom": 2.116, "share_of_its_oxygens_on_Si": 0.1, "share_of_its_oxygens_on_Hf": 0.8}, "Tl": {"effective_coordination_number": 3.5, "oxygen_bond_angstrom": 2.622, "share_of_its_oxygens_on_Si": 0.59, "share_of_its_oxygens_on_Hf": 0.41}}, "Si_O_Si_bridges": 47, "oxygens_on_one_Si": 3, "O_O_bonds": 0}, "structure_from_the_learned_potentials": {"cell_angstrom": [10.5, 10.5, 29.0], "elements": "O Si O O O O O O O O O O O Si Si Si O O Si Si O O O O Si Si O Si Si O Si O Si O O O O Si O Si Si O O O Si O O O O O Si O O O O O O O Si O Si O Si O O Si Si Si Si O O O O Hf O O O Hf O O O Hf O O Hf O O Hf Hf O O Hf O O O O Hf O O O O Hf Hf O Hf O Hf Hf O Hf O O O Hf O O Hf O O Hf O O O Hf Hf O Hf O O O O Hf Hf O O Hf O O O O O Hf O O O Tl O O Tl Tl Tl O Sc O O Sc Tl Tl", "tags": "10011000111011110011001000001110011011000111110101101001111000011100110012112122211122112221111112212122222121121222112122112111221221122111222111111111111111", "positions_angstrom": [[7.913, 9.245, 12.028], [8.002, 7.991, 6.029], [7.133, 3.147, 7.4], [7.84, 6.638, 9.532], [1.327, 6.458, 10.595], [8.863, 3.274, 5.492], [6.727, 7.056, 5.642], [1.797, 2.548, 8.479], [10.136, 7.738, 12.204], [3.06, 6.023, 15.036], [4.163, 5.332, 12.701], [3.029, 1.208, 6.565], [10.282, 10.381, 11.996], [6.501, 10.028, 11.737], [9.17, 4.001, 12.945], [3.003, 6.216, 13.465], [7.755, 9.486, 5.367], [6.931, 1.698, 5.143], [4.58, 4.606, 11.292], [3.833, 9.091, 12.347], [6.109, 5.636, 7.775], [7.339, 0.576, 7.503], [0.608, 4.342, 9.522], [2.779, 5.827, 8.38], [5.842, 5.8, 6.188], [6.678, 1.872, 8.27], [9.803, 2.257, 7.948], [6.895, 0.259, 5.945], [4.793, 9.134, 9.499], [1.452, 5.887, 13.086], [0.402, 6.31, 11.935], [10.271, 7.116, 8.16], [10.006, 3.238, 6.629], [0.295, 1.872, 10.454], [5.323, 3.224, 11.58], [5.298, 10.439, 5.947], [5.638, 5.54, 10.464], [6.887, 2.385, 11.436], [10.113, 4.796, 7.075], [2.876, 5.554, 6.781], [8.895, 7.682, 8.818], [6.825, 2.368, 9.776], [7.688, 3.603, 12.316], [6.047, 9.971, 10.152], [9.454, 9.054, 11.518], [10.063, 2.586, 12.866], [8.03, 8.326, 7.613], [3.147, 4.458, 10.509], [1.516, 6.285, 6.196], [3.134, 10.337, 13.023], [9.853, 1.443, 11.706], [4.183, 9.732, 8.112], [6.223, 1.043, 12.239], [0.881, 2.665, 5.98], [4.234, 6.1, 6.057], [9.382, 8.776, 9.919], [3.26, 7.736, 13.004], [3.667, 9.051, 10.684], [1.966, 5.26, 9.697], [3.01, 3.944, 6.587], [10.464, 6.344, 6.736], [6.355, 4.455, 5.373], [4.367, 0.51, 7.15], [9.78, 5.138, 11.904], [8.341, 1.421, 11.279], [6.249, 6.358, 9.204], [2.219, 2.569, 6.899], [7.271, 3.165, 5.787], [0.365, 2.768, 9.142], [5.377, 7.697, 9.113], [9.401, 7.14, 5.73], [5.075, 1.674, 8.053], [5.637, 4.384, 18.236], [9.183, 10.023, 23.429], [3.921, 1.837, 20.215], [0.524, 3.863, 16.44], [5.683, 8.56, 22.036], [8.973, 5.768, 19.76], [2.183, 0.782, 21.849], [2.184, 3.308, 22.037], [7.434, 0.816, 23.805], [7.374, 8.394, 18.544], [3.982, 4.597, 20.054], [7.457, 9.839, 19.978], [7.432, 7.441, 22.326], [3.932, 6.067, 23.797], [7.399, 7.202, 20.22], [3.967, 3.139, 18.533], [2.184, 10.025, 23.43], [3.934, 8.875, 23.857], [9.181, 0.777, 21.846], [5.704, 0.53, 19.676], [2.948, 6.591, 17.938], [9.08, 4.683, 14.385], [1.998, 9.143, 18.187], [3.907, 9.049, 16.198], [0.473, 2.792, 18.275], [3.934, 0.817, 23.801], [2.184, 8.558, 22.038], [2.206, 1.638, 18.176], [5.684, 6.034, 21.844], [2.447, 5.887, 19.789], [3.933, 2.192, 22.33], [9.183, 3.303, 22.041], [5.684, 4.776, 23.426], [7.43, 3.627, 23.856], [3.932, 7.443, 22.327], [2.107, 5.226, 16.621], [7.432, 8.875, 23.852], [4.046, 8.471, 18.04], [3.966, 9.862, 19.634], [0.435, 3.624, 23.856], [7.469, 1.856, 20.161], [5.684, 10.026, 23.429], [9.185, 8.554, 22.038], [0.431, 6.065, 23.806], [9.192, 0.431, 19.708], [3.978, 7.193, 20.217], [9.187, 6.026, 21.845], [2.158, 0.31, 19.7], [2.178, 6.031, 21.847], [3.934, 3.626, 23.855], [0.444, 6.873, 19.905], [0.29, 8.138, 18.238], [0.433, 7.438, 22.331], [0.484, 6.64, 16.825], [5.653, 5.796, 19.712], [9.159, 9.313, 18.047], [0.434, 8.874, 23.857], [7.433, 6.068, 23.797], [5.728, 7.134, 18.152], [2.183, 4.775, 23.429], [7.432, 2.19, 22.331], [1.87, 4.3, 18.688], [7.873, 3.769, 16.69], [0.434, 2.189, 22.33], [5.683, 3.309, 22.035], [7.351, 4.655, 20.027], [8.653, 6.724, 18.006], [0.362, 9.796, 19.937], [5.686, 0.783, 21.848], [9.184, 4.774, 23.429], [0.431, 0.814, 23.801], [9.305, 1.611, 18.052], [0.411, 1.92, 20.172], [5.7, 5.155, 15.954], [3.526, 3.81, 16.68], [5.609, 1.885, 18.199], [3.185, 1.499, 11.18], [1.825, 9.365, 15.052], [7.084, 6.449, 12.933], [5.891, 9.672, 18.003], [7.35, 3.198, 18.549], [5.473, 9.057, 12.566], [9.587, 4.255, 18.681], [9.376, 5.054, 16.476], [5.196, 0.399, 15.625], [8.508, 1.718, 15.596]]}, "structure_after_r2SCAN": {"cell_angstrom": [10.5, 10.5, 29.0], "elements": "O Si O O O O O O O O O O O Si Si Si O O Si Si O O O O Si Si O Si Si O Si O Si O O O O Si O Si Si O O O Si O O O O O Si O O O O O O O Si O Si O Si O O Si Si Si Si O O O O Hf O O O Hf O O O Hf O O Hf O O Hf Hf O O Hf O O O O Hf O O O O Hf Hf O Hf O Hf Hf O Hf O O O Hf O O Hf O O Hf O O O Hf Hf O Hf O O O O Hf Hf O O Hf O O O O O Hf O O O Tl O O Tl Tl Tl O Sc O O Sc Tl Tl", "tags": "10011000111011110011001000001110011011000111110101101001111000011100110012112122211122112221111112212122222121121222112122112111221221122111222111111111111111", "positions_angstrom": [[7.893, 9.136, 12.05], [8.002, 7.991, 6.029], [7.133, 3.147, 7.4], [7.824, 6.659, 9.537], [1.36, 6.382, 10.594], [8.863, 3.274, 5.492], [6.727, 7.056, 5.642], [1.797, 2.548, 8.479], [10.116, 7.624, 12.182], [3.18, 5.49, 14.866], [4.174, 5.304, 12.503], [3.029, 1.208, 6.565], [10.279, 10.278, 12.0], [6.482, 9.926, 11.739], [9.172, 3.876, 12.865], [3.024, 6.063, 13.384], [7.755, 9.486, 5.367], [6.931, 1.698, 5.143], [4.587, 4.469, 11.164], [3.8, 8.994, 12.356], [6.109, 5.636, 7.775], [7.339, 0.576, 7.503], [0.588, 4.3, 9.528], [2.779, 5.827, 8.38], [5.842, 5.8, 6.188], [6.678, 1.872, 8.27], [9.803, 2.257, 7.948], [6.895, 0.259, 5.945], [4.745, 9.103, 9.515], [1.45, 5.775, 13.056], [0.398, 6.208, 11.906], [10.271, 7.116, 8.16], [10.006, 3.238, 6.629], [0.27, 1.775, 10.414], [5.301, 3.099, 11.572], [5.298, 10.439, 5.947], [5.696, 5.384, 10.388], [6.868, 2.27, 11.432], [10.113, 4.796, 7.075], [2.876, 5.554, 6.781], [8.895, 7.682, 8.818], [6.86, 2.329, 9.777], [7.679, 3.49, 12.281], [6.042, 9.885, 10.155], [9.437, 8.961, 11.532], [10.071, 2.471, 12.814], [8.03, 8.326, 7.613], [3.155, 4.312, 10.4], [1.516, 6.285, 6.196], [3.14, 10.212, 13.125], [9.845, 1.322, 11.654], [4.183, 9.732, 8.112], [6.212, 0.938, 12.262], [0.881, 2.665, 5.98], [4.234, 6.1, 6.057], [9.377, 8.763, 9.924], [3.237, 7.637, 13.064], [3.626, 9.003, 10.706], [1.975, 5.184, 9.673], [3.01, 3.944, 6.587], [10.464, 6.344, 6.736], [6.355, 4.455, 5.373], [4.367, 0.51, 7.15], [9.778, 5.03, 11.851], [8.317, 1.276, 11.281], [6.242, 6.339, 9.206], [2.219, 2.569, 6.899], [7.271, 3.165, 5.787], [0.37, 2.722, 9.146], [5.298, 7.634, 9.161], [9.401, 7.14, 5.73], [5.075, 1.674, 8.053], [5.788, 3.495, 17.886], [9.362, 9.084, 23.122], [4.078, 0.949, 19.879], [0.689, 3.051, 16.115], [5.862, 7.621, 21.729], [9.14, 4.868, 19.487], [2.362, -0.156, 21.542], [2.363, 2.369, 21.73], [7.613, -0.122, 23.498], [7.554, 7.511, 18.275], [4.154, 3.693, 19.725], [7.634, 8.942, 19.704], [7.611, 6.502, 22.018], [4.11, 5.128, 23.49], [7.57, 6.289, 19.922], [4.116, 2.267, 18.19], [2.362, 9.086, 23.123], [4.113, 7.936, 23.55], [9.36, -0.162, 21.539], [5.882, -0.353, 19.377], [3.168, 5.71, 17.661], [9.114, 4.531, 14.315], [2.188, 8.252, 17.938], [4.063, 8.378, 15.974], [0.648, 1.928, 17.922], [4.112, -0.122, 23.494], [2.362, 7.619, 21.731], [2.374, 0.74, 17.82], [5.863, 5.095, 21.537], [2.624, 4.99, 19.489], [4.112, 1.253, 22.023], [9.362, 2.364, 21.734], [5.862, 3.837, 23.119], [7.609, 2.688, 23.549], [4.111, 6.504, 22.02], [2.29, 4.43, 16.313], [7.611, 7.936, 23.545], [4.23, 7.608, 17.752], [4.152, 8.977, 19.334], [0.613, 2.685, 23.549], [7.643, 0.956, 19.832], [5.863, 9.087, 23.122], [9.364, 7.615, 21.731], [0.609, 5.126, 23.499], [9.36, -0.442, 19.39], [4.157, 6.283, 19.917], [9.366, 5.088, 21.538], [2.331, -0.56, 19.392], [2.356, 5.092, 21.54], [4.113, 2.687, 23.548], [0.618, 5.985, 19.647], [0.458, 7.292, 18.021], [0.612, 6.499, 22.024], [0.689, 5.8, 16.63], [5.818, 4.891, 19.383], [9.325, 8.457, 17.765], [0.613, 7.935, 23.55], [7.612, 5.129, 23.49], [5.912, 6.267, 17.848], [2.362, 3.836, 23.122], [7.611, 1.251, 22.024], [2.061, 3.414, 18.362], [8.09, 2.914, 16.377], [0.612, 1.25, 22.023], [5.862, 2.37, 21.728], [7.52, 3.748, 19.671], [8.844, 5.856, 17.736], [0.528, 8.905, 19.639], [5.865, -0.156, 21.541], [9.362, 3.836, 23.122], [0.61, -0.124, 23.494], [9.473, 0.757, 17.733], [0.611, 1.015, 19.834], [5.921, 4.164, 15.548], [3.666, 2.938, 16.295], [5.764, 0.989, 17.87], [3.124, 2.077, 13.231], [1.949, 9.169, 15.214], [6.988, 6.342, 12.924], [6.095, 8.802, 17.711], [7.513, 2.299, 18.204], [5.446, 8.942, 12.549], [9.822, 3.396, 18.416], [9.552, 4.331, 16.289], [5.616, -0.451, 15.517], [8.839, 0.924, 15.219]]}, "run_times": ["melt and quench of 2 cells with the learned potential PET-MAD, 64 runs (158 atoms): 2,250 to 5,019 s each on 4 vCPUs (AMD EPYC, Intel Xeon).", "r²SCAN relaxation, 125 runs (158 atoms): 89 to 966 s each on 16 vCPUs (AMD EPYC, Intel Xeon).", "HSE06 single point, 4 runs (158 atoms): 521 to 695 s each on 16 vCPUs (AMD EPYC, Intel Xeon)."]}